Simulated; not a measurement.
{"formula": "FeNiPt3", "space_group": "C2/c", "property": "band gap", "method": {"name": "HSE06, without phonons or spin–orbit coupling", "program": "dft", "known_error": "In our tests HSE06 closed several narrow gaps, of up to 0.3 eV, and an optical one of 0.75 eV. A zero can also be false where the real crystal has a lower symmetry."}, "notes": ["The remaining notes are on the crystal's structure and ground state.", "r²SCAN puts the magnetic metals Cr, Fe and Co too low in energy beside many of their compounds, so one that has been made can seem unstable, most of all where that element is among its competing phases.", "r²SCAN can give a metal moments that are too large, or that the real one lacks, and can choose the wrong order."], "values": {"band_gap_eV": 0.0}, "structure": {"cell": {"a": 4.592, "b": 13.866, "c": 4.573, "beta": 106.62}, "sites": [["Fe", "4e", 0, 0.152, 0.25], ["Ni", "4e", 0, 0.3502, 0.25], ["Pt", "4e", 0, 0.5551, 0.25], ["Pt", "4e", 0, 0.7477, 0.25], ["Pt", "4e", 0, 0.9422, 0.25]], "relaxed_in": "r²SCAN", "starting_structure": "a calculated one from the Alexandria database"}, "ground_state": {"method": "r²SCAN", "program": "dft", "energy_above_hull_meV_per_atom": 52, "band_gap_eV": 0.0, "band_gap_with_spin_orbit_eV": 0.0, "magnetic_order": "ferromagnetic"}, "notes_on_the_results": {"notes": ["Neither spin has a gap at the Fermi level in HSE06."]}, "run_times": {"this_property": ["HSE06 single point with band energies (10 atoms, 100 k-points, bands at 13 k-points, spin-polarised): 1.7 min on 16 vCPUs (AMD EPYC).", "HSE06 single point (10 atoms, 100 k-points, spin-polarised): 1.9 min on 16 vCPUs (AMD EPYC).", "Together these used 57 vCPU-minutes."]}}